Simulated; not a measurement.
{"formula": "Ni8Ge2P", "space_group": "Immm", "property": "Bader charges", "method": {"name": "r²SCAN, with Bader's analysis of the density", "program": "our DFT code", "known_error": "In our tests on over 100 crystals, our DFT code's and VASP's mean charges of an element differed by 0.01 e in the median, and by about 0.3 e at most, in perchlorates, where our DFT code's match a calculation with all the electrons."}, "notes": ["Sites are numbered by element in the order of the structure's list, and are given only where an element's atoms differ by 0.05 e or more.", "A Bader charge is not an oxidation state: in a salt it's usually smaller, and in an alloy it also counts how the atoms share the space.", "Our own script averages the atoms' charges, and gives any maximum of the density on a bond between two like atoms of a non-metal or metalloid to those atoms.", "Electrons between the atoms, as in an electride, count as an atom's unless the density has a maximum there."], "caution": "The crystal's structure or ground state is in some doubt; see the notes after the results.", "values": {"mean_charges_e": {"Ni": 0.0, "Ge": 0.13, "P": -0.29}, "charges_of_unlike_sites_e": {"Ni1": 0.09, "Ni2": 0.0, "Ni3": -0.03}, "mean_basin_volumes_Å3": {"Ni": 10.8, "Ge": 12.8, "P": 12.2}}, "structure": {"cell": {"a": 3.991, "b": 5.107, "c": 12.155}, "sites": [["Ni", "4g", 0, 0.2445, 0], ["Ni", "4i", 0, 0, 0.186], ["Ni", "8l", 0, 0.2443, 0.3611], ["Ge", "4j", 0.5, 0, 0.3206], ["P", "2b", 0, 0.5, 0.5]], "relaxed_in": "r²SCAN", "starting_structure": "a calculated one from the Alexandria database"}, "ground_state": {"method": "r²SCAN", "program": "our DFT code", "energy_above_hull_meV_per_atom": 59, "magnetic_order": "none"}, "notes_on_the_results": {"notes": ["The remaining notes are on the crystal's structure and ground state.", "The crystal's relaxation moved far from the starting structure.", "The crystal's relaxation began in space group C2/m with 11 atoms in the primitive cell, and ended within 0.03 Å of the higher symmetry of space group Immm."]}, "run_times": {"this_property": ["Our DFT code, r²SCAN single point with Bader charges (11 atoms, 800 k-points): 41 s on 16 vCPUs (Intel Xeon)."]}}